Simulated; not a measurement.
{"step": "HI* → H* + I*", "covered_by": "chd*, 3 in the cell, or 1.9 a nm²", "abbreviations": {"chd": "1,3-cyclohexadiene, C6H8"}, "face": "Ru(0001)", "about": "Part of a network of reactions for the thermal atomic layer deposition of Ru on itself. The slab was cut from the crystal at rev-vdW-DF2's lattice (a = 2.711, c = 4.276 Å), and is 6.4 Å thick, with its lowest 50% of atoms held. In rev-vdW-DF2's tests of this slab with Cl, CO and an adatom, a finer k-mesh than the energies' moved an energy of adsorption by up to 0.01 eV (0.5%), a wider cell (where the site was the same) by 0.01 eV (0.6%), and more held layers by 0.07 eV (3.3%), where the percentages are of those energies' mean size.", "method": "Plane-wave PAW DFT in our DFT code. rev-vdW-DF2 made the structures and vibrations, from starts that learned potentials proposed, and r²SCAN+rVV10, optB88-vdW and RPBE are single points on those structures. optB88-vdW is close kin to rev-vdW-DF2, so their agreement shows little. RPBE has no dispersion, so it binds large fragments too weakly, to the slab and to each other. A star marks what is adsorbed. Energies are electronic, with no zero-point energy unless they say so. PET-MAD ran with D3 dispersion. The slab is Ru100, with its lowest 50 atoms held, in a cell of 1.59 nm² by 25 Å, with a dipole correction. Its k-mesh is 2×2 shifted for structures and 3×3 shifted for energies, which are extrapolated from a Gaussian smearing of 0.2 eV. Each energy had a search for lower electronic states. rev-vdW-DF2's also tested for a magnet, and the other methods have spin only where it found one. In a bond or a structure the slab's atoms are marked (s) and the layer's (l), and z is from the slab's highest atom under the layer alone. Atoms count as bonded within 1.22 times the sum of their covalent radii plus 0.1 Å, and hollows of different stacking aren't told apart. Wavenumbers are with the slab held still, so by the reduced mass the stretch of a bond to one of its atoms is too low, by up to about half where that atom is much the lighter. The layer is held still too, so the stretch of a heavy atom's bond to one of its light atoms can be several times too low. The layer's copies are spectators, and whatever the equation names is added to them. Every structure has that same count, which stay whole on the slab but are arranged anew, and its energy is taken against the layer alone, as its own search arranged it, which needn't be the lowest way. What is added can squeeze the spectators into the rest of a small cell, which can cost more than on a wide face at this coverage. Only a metal atom that is added, bare or in a complex, may bond to spectators, and not if one of its ligands is their like. Any other bond to one counts as another species, and so as another step. Whether such a layer would form, or last at a process's temperature, isn't tested here. Each reactant and product is at its lowest found, in a cell of its own with the whole layer.", "the_layer_alone_in_rev-vdW-DF2": {"copies_by_their_bonds": {"C to 1 Ru (×3); C to 2 Ru; H to 1 Ru": 3}}, "search": "The learned potential PET-MAD began 18 scans and 40 guesses with the bonds half made, tried tops in 112 further arrangements of the spectators, and refined the lowest. DFT tried 3 of its lowest paths, and a lower one may exist. Moves between sites, of the spectators too, are taken to be faster than the step.", "known_errors": ["Against 15 barriers of small molecules on Ru, Rh, Ir and NiAl, derived from measurements (three are those of functionals that match molecular beams, one of them RPBE), the mean absolute error was 0.41 eV (46% of the mean size) in rev-vdW-DF2, 0.50 (55%) in r²SCAN+rVV10, 0.35 (39%) in optB88-vdW and 0.16 (18%) in RPBE. On average rev-vdW-DF2 put the 7 from the gas 0.56 eV (77%) too low, the 5 splittings on the surface 0.29 eV (31%) too low and the 3 recombinations 0.28 eV (22%) too high. In rev-vdW-DF2, 29 differences between them of over 0.2 eV (0.87 on average) were 58% off, and 86% had the right sign. So rev-vdW-DF2 missed our pass mark (0.2 eV and 25%, with differences under 50% off and 85% right in sign). RPBE met it. Trends between faces are barely tested. No measured case had a halogen, a precursor or a large ligand, or was on Mo or a silicide.", "That check is of clean faces. Among spectators only two values were checked, water's binding among O on Ru and CO's barrier to burning among O on Rh (with 0.44 of a layer, against the measured 0.5), and the mean absolute error was 0.18 eV (20% of the mean size) in rev-vdW-DF2, 0.33 (37%) in r²SCAN+rVV10, 0.18 (21%) in optB88-vdW and 0.27 (30%) in RPBE. These are too few for a pass.", "A lower arrangement may exist. A fragment that is no step's reactant has seldom had such a start.", "Of 161 random states and tops on covered faces, a search twice as long from another seed found one lower by over 0.1 eV for 29 (18%), by 1.12 eV at most, and only a higher one for 25. It found one for 1 of the 2 that had none.", "In 14 random cases with no spin in the narrower cells, VASP's r²SCAN+rVV10 gave the saddles' heights over their two ends within 0.008 eV of this program's on average (1.0% of their mean size), and 0.04 eV at worst."], "outcome": "The top is a saddle that was converged on DFT's forces, with a negative curvature along its mode. DFT relaxations from its two sides gave the structures before and after it. Those could stop at 0.05 eV/Å, so either may be a shelf and no true minimum. The saddle's mode hardly changes the reacting I–H distance, so it's mainly another motion, such as a turn, a slide or an approach to the slab.", "top_above_the_reactants_eV": {"covered": {"rev-vdW-DF2": -0.04, "RPBE": 0.0}}, "top_above_the_free_molecule_eV": {"covered": {"rev-vdW-DF2": -0.74, "r²SCAN+rVV10": -0.7, "optB88-vdW": -0.77, "signs": "differ, but only by RPBE's"}}, "top_above_the_products_eV": {"covered": {"rev-vdW-DF2": 2.29, "r²SCAN+rVV10": 2.53, "optB88-vdW": 2.24, "RPBE": 2.33, "range": "0.29 eV, 12% of their mean size (0.29 eV without RPBE)"}}, "reaction_energy_eV": {"covered": {"rev-vdW-DF2": -2.33, "r²SCAN+rVV10": -2.41, "optB88-vdW": -2.34, "RPBE": -2.33, "range": "0.08 eV, 3% of their mean size (0.08 eV without RPBE)", "signs": "agree"}, "clean": {"rev-vdW-DF2": -2.42, "r²SCAN+rVV10": -2.64, "optB88-vdW": -2.32, "RPBE": -2.24}}, "rates": {"about": "By transition-state theory, at kT/h over the highest in free energy of the top and the two sides, with no tunnelling, diffusion or count of equivalent paths. Where two fragments meet, a constant is per site, and is to be multiplied by both coverages. The adsorbate's atoms vibrate harmonically on a rigid slab, with imaginary modes and those under 50 cm⁻¹ raised to that, which understates the entropy of what is loosely bound. They leave out the layer's own vibrations and the entropy of its arrangements.", "°C": [200, 300, 400], "forward": {"rev-vdW-DF2_zero_point_change_to_the_top_eV": -0.02, "rev-vdW-DF2_prefactor_over_the_top_at_300_°C_per_s": "5.4e+12", "log10_rate_constant_per_s": {"rev-vdW-DF2": [13.0, 13.1, 13.1], "r²SCAN+rVV10": [11.6, 11.8, 12.0], "optB88-vdW": [13.0, 13.1, 13.1], "RPBE": [12.9, 12.9, 12.9], "range": [1.4, 1.3, 1.1], "range_without_RPBE": [1.4, 1.3, 1.1]}}, "backward": {"rev-vdW-DF2_zero_point_change_to_the_top_eV": -0.06, "rev-vdW-DF2_prefactor_over_the_top_at_300_°C_per_s": "1.6e+13", "log10_rate_constant_per_s": {"rev-vdW-DF2": [-10.9, -6.6, -3.5], "r²SCAN+rVV10": [-13.2, -8.5, -5.2], "optB88-vdW": [-11.0, -6.6, -3.5], "RPBE": [-11.0, -6.7, -3.7], "range": [2.3, 1.9, 1.7], "range_without_RPBE": [2.3, 1.9, 1.7]}}, "from_the_gas": {"about": "Of an ideal gas that is trapped at every collision, and then either leaves or takes this step, on 15 sites a nm². It assumes a free way to where the path begins, which may be a ready hole in the layer, so the real chance may be orders of magnitude lower.", "collisions_per_site_and_s_at_10_Pa": [7100.0, 6500.0, 6000.0], "log10_chance_per_collision_if_the_way_in_is_free": {"rev-vdW-DF2": [0.0, 0.0, 0.0], "r²SCAN+rVV10": [0.0, 0.0, 0.0], "optB88-vdW": [0.0, 0.0, 0.0], "RPBE": [-3.6, -3.3, -3.1], "range": [3.6, 3.3, 3.1], "range_without_RPBE": [0.0, 0.0, 0.0]}}}, "in_rev-vdW-DF2": {"apart": {"HI*": "I to 3 Ru", "H*": "H to 3 Ru", "I*": "I to 3 Ru"}, "along_the_path": {"before": {"eV_against_the_top_on_the_structures_mesh": -0.01, "parting_I1–H2_Å": 1.75, "bonded": "I to 3 Ru"}, "top": {"eV_against_the_top_on_the_structures_mesh": 0.0, "parting_I1–H2_Å": 1.76, "bonded": "I to 2 Ru"}, "after": {"eV_against_the_top_on_the_structures_mesh": -2.28, "parting_I1–H2_Å": 4.28, "bonded": "I to 3 Ru; H to 3 Ru"}}, "at_the_top": {"bonds_to_the_slab_Å": {"I1–Ru(s)": [2.69, 2.7]}, "own_bonds_Å": {"I1–H2": 1.76}, "bader_charge_e": 0.01, "bader_charges_e": {"I1": 0.14}, "work_function_eV": {"the_layer_alone": 3.68, "with_it": 3.85}, "wavenumbers_cm-1": "272i 48 67 121 359 1314", "to_the_nearest_spectators_Å": ["H2–H(l) 2.63", "I1–H(l) 3.14", "I1–H(l) 4.23"]}}, "notes": ["Some of the clean face's values are from a cell of another width.", "The clean face's top is no saddle.", "Where a top lies below the reactants or the products, the barrier is only the rise to the higher of those.", "In RPBE the reactant lies above the free molecule at this structure, so barriers and rates from that state mean little there."], "doubts": ["The barrier to getting through the layer from the gas has no estimate here, and may be what limits this step.", "Some of these results are doubtful; see the notes after them."], "notes_on_the_results": {"doubts": ["In rev-vdW-DF2 2 of 3 starts of HI* on the clean face didn't stay as they were. The lowest of those became H* + I*, 2.30 eV below the given state, which may be short-lived."]}, "run_times": ["a search for a fragment's layers with the learned potential PET-MAD (226 atoms): 4,389 s on 16 vCPUs (AMD EPYC).", "anneals by molecular dynamics, and relaxations with a learned potential, and not DFT (142 atoms): 111 s on one shared H100.", "relaxations with a learned potential, and not DFT (142 atoms): 1 s on one shared H100.", "rev-vdW-DF2 relaxation of a slab in our DFT code, 4 runs (142 atoms): 220 to 379 s each on 16 vCPUs (AMD EPYC).", "rev-vdW-DF2 single point on a slab in our DFT code, with a search for lower electronic states, 3 runs (142 to 144 atoms): 130 to 1,079 s each on 16 vCPUs (AMD EPYC, Intel Xeon).", "a search for a fragment's poses with the learned potential PET-MAD (102 atoms): 327 s on 16 vCPUs (Intel Xeon).", "a search for a step's saddles with the learned potential PET-MAD, 2 runs (102 to 144 atoms): 1,459 to 3,197 s each on 16 vCPUs (AMD EPYC, Intel Xeon).", "a search for a fragment's poses among spectators with the learned potential PET-MAD (144 atoms): 521 s on 16 vCPUs (AMD EPYC).", "rev-vdW-DF2 search for a saddle and its ends in our DFT code, with the learned potential PET-MAD choosing the steps (144 atoms): 2,550 s on 16 vCPUs (Intel Xeon).", "r²SCAN+rVV10 single point on a slab in our DFT code, with a search for lower electronic states, 2 runs (142 to 144 atoms): 298 to 918 s each on 16 vCPUs (AMD EPYC, Intel Xeon).", "optB88-vdW single point on a slab in our DFT code, with a search for lower electronic states, 2 runs (142 to 144 atoms): 106 to 128 s each on 16 vCPUs (AMD EPYC, Intel Xeon).", "RPBE single point on a slab in our DFT code, with a search for lower electronic states, 2 runs (142 to 144 atoms): 69 to 173 s each on 16 vCPUs (AMD EPYC, Intel Xeon).", "rev-vdW-DF2 force constants of an adsorbate by finite differences in our DFT code (144 atoms): 963 s on 16 vCPUs (Intel Xeon)."]}